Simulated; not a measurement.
{"series": "SiClI* → SiCl* + I*, on the clean faces of conductors", "what_changes": "the face", "about": "These values are gathered from the members' own records, and the series may have further members that aren't given here. A pair of members is compared in the methods that have both. The methods disagree on it if two put it in opposite orders, each by more than any stated margin, and it's otherwise too close to tell if one is within that margin. Signs are counted likewise. A percentage is null where the mean size is within the margin. Agreement between methods doesn't show that they're right.", "quantities": [{"quantity": "the reaction's energy, in eV"}, {"quantity": "the barrier, as the rise from the reactants to the highest of them, the top and the products, in eV", "methods_and_checks": ["Plane-wave PAW DFT. rev-vdW-DF2 made the structures and vibrations, from starts that learned potentials proposed, and r²SCAN+rVV10, optB88-vdW and RPBE are single points on those structures. optB88-vdW is close kin to rev-vdW-DF2, so their agreement shows little, and RPBE has no dispersion, so it binds large fragments too weakly. A star marks what is adsorbed. Each fragment is alone in its cell on a clean face, where a film that grows is crowded and rough. Energies are electronic, with no zero-point energy unless they say so. Against 15 barriers of small molecules on Ru, Rh, Ir and NiAl, derived from measurements (three are those of functionals that match molecular beams, one of them RPBE), the mean absolute error was 0.41 eV (46% of the mean size) in rev-vdW-DF2, 0.50 (55%) in r²SCAN+rVV10, 0.35 (39%) in optB88-vdW and 0.16 (18%) in RPBE. On average rev-vdW-DF2 put the 7 from the gas 0.56 eV (77%) too low, the 5 splittings on the surface 0.29 eV (31%) too low and the 3 recombinations 0.28 eV (22%) too high. In rev-vdW-DF2, 29 differences between them of over 0.2 eV (0.87 on average) were 58% off, and 86% had the right sign. So rev-vdW-DF2 missed our pass mark (0.2 eV and 25%, with differences under 50% off and 85% right in sign). RPBE met it. Trends between faces are barely tested. No measured case had a halogen, a precursor or a large ligand, or was on Mo or a silicide."], "members": [{"member": "C49-TiSi₂(021)", "note": "The saddle's mode hardly changes the reacting Si–I distance, so it's mainly another motion, such as a turn, a slide or an approach to the slab.", "rev-vdW-DF2": 0.17, "r²SCAN+rVV10": 0.29, "optB88-vdW": 0.25, "RPBE": 0.42}, {"member": "C54-TiSi₂(111)", "rev-vdW-DF2": 0.43, "r²SCAN+rVV10": 0.56, "optB88-vdW": 0.44, "RPBE": 0.55}, {"member": "C54-TiSi₂(131)", "note": "In DFT a rough band between a minimum of the reactants and one of the products showed no saddle above both, so the top is the highest minimum on it. Further bonds part past its top.", "rev-vdW-DF2": 0.0, "r²SCAN+rVV10": 0.0, "optB88-vdW": 0.0, "RPBE": 0.0}, {"member": "CoSi(100)", "rev-vdW-DF2": 0.21, "optB88-vdW": 0.18, "RPBE": 0.22}, {"member": "CoSi₂(110)", "rev-vdW-DF2": 0.2, "r²SCAN+rVV10": 0.29, "optB88-vdW": 0.22, "RPBE": 0.2}, {"member": "CoSi₂(111)", "note": "On a rigid slab the saddle has no imaginary mode, so its lowest one is left out of the rates.", "rev-vdW-DF2": 0.24, "optB88-vdW": 0.3, "RPBE": 0.35}, {"member": "CsCl-type RuSi(110)", "rev-vdW-DF2": 0.05, "r²SCAN+rVV10": 0.03, "optB88-vdW": 0.07, "RPBE": 0.09}, {"member": "HfSi(210)", "rev-vdW-DF2": 0.12, "r²SCAN+rVV10": 0.17, "optB88-vdW": 0.09, "RPBE": 0.13}, {"member": "IrSi(011)", "note": "On the lowest proposed path DFT found no saddle, and its start relaxed straight to the products. ", "r²SCAN+rVV10": 0.31, "optB88-vdW": 0.39, "RPBE": 0.3}, {"member": "MnP-type RhSi(011)", "rev-vdW-DF2": 0.36, "r²SCAN+rVV10": 0.36, "optB88-vdW": 0.36, "RPBE": 0.29}, {"member": "Mo₃Si(110)", "rev-vdW-DF2": 0.15, "r²SCAN+rVV10": 0.19, "optB88-vdW": 0.16, "RPBE": 0.17}, {"member": "Mo₅Si₃(110)", "rev-vdW-DF2": 0.28, "r²SCAN+rVV10": 0.32, "optB88-vdW": 0.31, "RPBE": 0.34}, {"member": "NbSi₂(10-12)", "note": "On a rigid slab the saddle has no imaginary mode, so its lowest one is left out of the rates. The top moves an atom of the slab by 0.87 Å, so it doesn't simply lie on the face as that was cut.", "rev-vdW-DF2": 0.0, "r²SCAN+rVV10": 0.0, "optB88-vdW": 0.0, "RPBE": 0.09}, {"member": "NiSi(010)", "rev-vdW-DF2": 0.21, "r²SCAN+rVV10": 0.31, "RPBE": 0.25}, {"member": "NiSi(111)", "note": "The Si–I distance is already 3.36 Å in the minimum before this saddle, as such a bond is stretched in the reactant too. SiClI* moves an atom of the slab by 0.89 Å, so it doesn't simply lie on the face as that was cut. On a rigid slab the saddle has no imaginary mode, so its lowest one is left out of the rates. The top moves an atom of the slab by 0.9 Å, so it doesn't simply lie on the face as that was cut. ", "rev-vdW-DF2": 0.03, "r²SCAN+rVV10": 0.01, "optB88-vdW": 0.04, "RPBE": 0.03}, {"member": "NiSi₂(111)", "note": "On the lowest proposed path DFT found no saddle, and its start relaxed straight to the products.", "rev-vdW-DF2": 0.0, "r²SCAN+rVV10": 0.0, "optB88-vdW": 0.0, "RPBE": 0.0}, {"member": "PtSi(011)", "rev-vdW-DF2": 0.06, "r²SCAN+rVV10": 0.05, "optB88-vdW": 0.09, "RPBE": 0.03}, {"member": "ScSi(010)", "r²SCAN+rVV10": 0.28, "optB88-vdW": 0.2, "RPBE": 0.21}, {"member": "TaSi₂(10-12)", "note": "I* moves an atom of the slab by 1.39 Å, so it doesn't simply lie on the face as that was cut.", "rev-vdW-DF2": 0.04, "r²SCAN+rVV10": 0.04, "optB88-vdW": 0.05, "RPBE": 0.07}, {"member": "TiSi(210)", "rev-vdW-DF2": 0.12, "r²SCAN+rVV10": 0.17, "optB88-vdW": 0.09, "RPBE": 0.15}, {"member": "Ti₅Si₃(0001)", "note": "Further bonds part past its top. SiClI* has no spin in r²SCAN+rVV10, which would make the slab a stronger magnet. Its energy includes rev-vdW-DF2's change with spin less the clean slab's, of -0.01 eV. SiClI* had the program's warning on its electronic state: unconfirmed state. I* has no spin in r²SCAN+rVV10, which would make the slab a stronger magnet. Its energy includes rev-vdW-DF2's change with spin less the clean slab's, of -0.03 eV. I* had the program's warning on its electronic state: unconfirmed state. SiCl* has no spin in r²SCAN+rVV10, which would make the slab a stronger magnet. Its energy includes rev-vdW-DF2's change with spin less the clean slab's, of -0.01 eV. SiCl* had the program's warning on its electronic state: unconfirmed state. The top has no spin in r²SCAN+rVV10, which would make the slab a stronger magnet. Its energy includes rev-vdW-DF2's change with spin less the clean slab's, of -0.01 eV. The top had the program's warning on its electronic state: unconfirmed state.", "rev-vdW-DF2": 0.99, "r²SCAN+rVV10": 1.12, "optB88-vdW": 0.96, "RPBE": 1.06}, {"member": "ZrSi₂(021)", "rev-vdW-DF2": 0.13, "r²SCAN+rVV10": 0.21, "optB88-vdW": 0.17, "RPBE": 0.26}, {"member": "hexagonal MoSi₂(10-11)", "note": "SiClI* moves an atom of the slab by 0.87 Å, so it doesn't simply lie on the face as that was cut. I* moves an atom of the slab by 0.85 Å, so it doesn't simply lie on the face as that was cut. On a rigid slab the saddle has no imaginary mode, so its lowest one is left out of the rates. ", "rev-vdW-DF2": 0.34, "r²SCAN+rVV10": 0.29, "optB88-vdW": 0.38, "RPBE": 0.24}, {"member": "tetragonal MoSi₂(110)", "note": "On the lowest proposed path DFT found no saddle, and its start relaxed straight to the products.", "r²SCAN+rVV10": 0.13, "optB88-vdW": 0.16, "RPBE": 0.19}, {"member": "tetragonal MoSi₂(112)", "note": "SiCl* moves distant atoms of the slab by up to 0.44 Å, so its energy may include a change of the face itself.", "rev-vdW-DF2": 0.06, "r²SCAN+rVV10": 0.11, "optB88-vdW": 0.09, "RPBE": 0.08}, {"member": "tetragonal WSi₂(112)", "note": "The saddle's mode hardly changes the reacting Si–I distance, so it's mainly another motion, such as a turn, a slide or an approach to the slab.", "rev-vdW-DF2": 0.06, "r²SCAN+rVV10": 0.1, "optB88-vdW": 0.09, "RPBE": 0.08}, {"member": "δ-Ni₂Si(100)", "note": "On a rigid slab the saddle has no imaginary mode, so its lowest one is left out of the rates.", "rev-vdW-DF2": 0.44, "r²SCAN+rVV10": 0.53, "optB88-vdW": 0.39, "RPBE": 0.34}]}]}